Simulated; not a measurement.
{"formula": "Ca2Bi2O7", "space_group": "Imma", "property": "Seebeck coefficient against doping and temperature", "of": {"carriers": "electrons"}, "method": {"name": "Boltzmann equation at a constant relaxation time, on r²SCAN's bands with spin–orbit coupling", "program": "The DFT code and BoltzTraP2 26.3.1"}, "notes": ["BoltzTraP2 interpolated the bands from 162 k-points that symmetry leaves distinct, and misses further points near the edges by about 3 meV.", "Each mass is that of one parabolic band with as many electrons and the same conductivity or Seebeck coefficient. Those are of the electrons alone, and count the undoped crystal's own among them.", "The values without an axis are for grains of all orientations side by side.", "While one sign of carrier conducts, the coefficient depends on how the relaxation time changes with energy, and not on its length. The second set of values has scattering in proportion to the density of states, which in doped crystals missed measurements by more, nearly always falling short, and sometimes had the wrong sign.", "The highest power factor is sought among the dopings of 10¹⁷ to 10²¹ per cm³ that give the coefficient the carriers' own sign, and leave the Fermi level within 0.5 eV of the gap.", "Doping only moves the Fermi level in the static crystal's bands, which is crude at 10²¹ per cm³. Phonon drag and polarons are left out, and whether the crystal can be so doped or so heated isn't calculated."], "caution": "Some of these results are doubtful; see the notes after them.", "structure": {"cell": {"a": 7.655, "b": 10.629, "c": 7.642}, "sites": [["Ca", "4a", 0, 0, 0], ["Ca", "4c", 0.25, 0.25, 0.25], ["Bi", "4b", 0, 0, 0.5], ["Bi", "4d", 0.25, 0.25, 0.75], ["O", "4e", 0, 0.25, 0.8531], ["O", "8h", 0, 0.0971, 0.2641], ["O", "16j", 0.2177, 0.1182, 0.5525]], "relaxed_in": "r²SCAN", "starting_structure": "a guess, made by putting other elements into another crystal's structure, and relaxing or resizing it with learned potentials"}, "values": {"net_doping_per_cm3": [1e+18, 1e+19, 1e+20, 1e+21], "seebeck_coefficient_microvolt_per_K": {"300 K": [-339, -156, -44, null], "600 K": [-430, -238, -86, null], "900 K": [-469, -291, -122, null]}, "seebeck_coefficient_with_scattering_by_density_of_states_microvolt_per_K": {"300 K": [-287, -115, -23, null], "600 K": [-377, -188, -48, null], "900 K": [-421, -236, -74, null]}, "seebeck_coefficient_by_axis_microvolt_per_K": {"a": {"300 K": [-340, -157, -46, null], "600 K": [-432, -240, -88, null], "900 K": [-478, -294, -125, null]}, "b": {"300 K": [-339, -156, -44, null], "600 K": [-430, -238, -86, null], "900 K": [-469, -291, -122, null]}, "c": {"300 K": [-338, -156, -43, null], "600 K": [-428, -236, -83, null], "900 K": [-462, -288, -118, null]}}, "conductivity_over_relaxation_time_1e18_per_ohm_m_s": {"300 K": [0.091, 0.89, 7.7, null], "600 K": [0.086, 0.85, 7.6, null], "900 K": [0.09, 0.8, 7.3, null]}, "conductivity_over_relaxation_time_by_axis_1e18_per_ohm_m_s": {"a": {"300 K": [0.085, 0.83, 7.5, null], "600 K": [0.081, 0.8, 7.3, null], "900 K": [0.085, 0.77, 7.2, null]}, "b": {"300 K": [0.096, 0.93, 8.2, null], "600 K": [0.09, 0.89, 8.0, null], "900 K": [0.095, 0.85, 7.7, null]}, "c": {"300 K": [0.092, 0.9, 7.6, null], "600 K": [0.086, 0.85, 7.4, null], "900 K": [0.089, 0.8, 7.1, null]}}, "undoped_seebeck_coefficient_microvolt_per_K": {"600 K": -721, "900 K": -495}, "undoped_seebeck_coefficient_with_scattering_by_density_of_states_microvolt_per_K": {"600 K": -812, "900 K": -523}, "undoped_seebeck_coefficient_by_axis_microvolt_per_K": {"a": {"600 K": -838, "900 K": -561}, "b": {"600 K": -700, "900 K": -487}, "c": {"600 K": -644, "900 K": -446}}, "undoped_conductivity_over_relaxation_time_1e18_per_ohm_m_s": {"600 K": 0.00058, "900 K": 0.029}, "undoped_conductivity_over_relaxation_time_by_axis_1e18_per_ohm_m_s": {"a": {"600 K": 0.00051, "900 K": 0.026}, "b": {"600 K": 0.00061, "900 K": 0.03}, "c": {"600 K": 0.0006, "900 K": 0.029}}, "undoped_carriers_of_each_sign_per_cm3": {"600 K": 6200000000000000.0, "900 K": 3.3e+17}, "fermi_level_above_the_conduction_band_bottom_eV": {"300 K": [-0.03, 0.04, 0.24, null], "600 K": [-0.13, 0.0, 0.23, null], "900 K": [-0.24, -0.06, 0.21, null]}, "conductivity_mass_in_electron_masses": {"300 K": [0.31, 0.32, 0.36, null], "600 K": [0.33, 0.33, 0.37, null], "900 K": [0.35, 0.35, 0.38, null]}, "seebeck_mass_in_electron_masses": {"300 K": [0.3, 0.3, 0.32, null], "600 K": [0.31, 0.31, 0.32, null], "900 K": [0.31, 0.32, 0.33, null]}, "highest_power_factor_over_relaxation_time_1e10_W_per_m_K2_s": {"300 K": 2.2, "600 K": 6.1, "900 K": 11}, "doping_at_that_power_factor_per_cm3": {"300 K": 1e+19, "600 K": 4e+19, "900 K": 8e+19}, "seebeck_coefficient_at_that_power_factor_microvolt_per_K": {"300 K": -136, "600 K": -135, "900 K": -136}, "gap_of_these_bands_eV": 1.04}, "ground_state": {"method": "r²SCAN", "program": "dft", "energy_above_hull_meV_per_atom": 0, "magnetic_order": "none"}, "notes_on_the_results": {"notes": ["The undoped crystal's own electrons and holes change the coefficient by 10 μV/K or more up to 10¹⁸ per cm³ at 900 K, and the second set's often at heavier doping and lower temperature too. Those values hang on the gap, and on giving electrons and holes the same relaxation time. r²SCAN usually makes a gap too narrow. HSE06 gives these bands a gap of 1.93 eV.", "The bands have a gap of 1.04 eV, against a gap of 1.00 eV without spin–orbit coupling.", "Within 0.3 eV of their bottom, the conduction bands have minima at Γ (one valley).", "The undoped values hang on the gap, and the coefficient above all on the assumption that electrons and holes have the same relaxation time. At 600 K they hold only for a perfect crystal, since a real one's defects can outnumber so few carriers. At 600 K the coefficient can be tens of μV/K off, since the sums count no state over 18 kT from the Fermi level. At 300 K the gap is too wide for the sums to give them.", "A null Seebeck coefficient at one doping is where the Fermi level would lie over 0.5 eV beyond the gap, which wasn't calculated.", "The remaining notes are on the crystal's structure and ground state.", "At its size, the gap in r²SCAN is typically 20 to 40% too narrow, by our tests, and can be under half the real one."], "on_the_method": {"known_error": "In our only tests with gaps over 1 eV in r²SCAN, on three oxides and TiCoSb, whose gaps reach 2.2 eV, it fell short of all 14 measured coefficients, typically by a third."}}, "run_times": {"this_property": ["r²SCAN+SOC single point with band energies, 3 runs (22 atoms, 3×3×3 k-mesh): from 25 s (bands at 27 k-points) to 1.8 min (bands at 130 k-points) on 16 vCPUs (AMD EPYC), summing to 3.0 min.", "BoltzTraP2, band interpolation and Boltzmann transport (22 atoms, 19 bands, 162 irreducible k-points): 6 s on 4 vCPUs (Intel Xeon).", "BoltzTraP2, band interpolation and search for valleys (22 atoms, 19 bands, 162 irreducible k-points): 3 s on 4 vCPUs (Intel Xeon).", "Together these used 48 vCPU-minutes."]}}